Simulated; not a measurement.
{"material": "amorphous In₇₀Zn₂₀Sn₁₀ oxide", "nominal_atomic_percent": {"In": 28.57, "O": 59.18, "Sn": 4.08, "Zn": 8.16}, "how_its_cells_were_made": "The learned potential PET-MAD-S 1.6 cooled 6 melts of about 98 atoms (starting temperature 3100 to 3800 K) at 74 to 250 K/ps, with its pressure corrected to DFT's, to 45% of their starting temperature, and then to 300 K in a few ps. VASP, in r²SCAN+rVV10 without spin, then relaxed each glass's atoms and volume at 0 K. Springs kept the hot anions from pairing. So fast a quench leaves more disorder than a real glass has, and the composition may really crystallise or unmix.", "cell": "Number 3 of 6. One cell's values scatter about the glass's.", "atoms_in_the_cell": {"In": 28, "O": 58, "Sn": 4, "Zn": 8}, "structure": {"method": "A learned potential's quench, last relaxed in r²SCAN+rVV10 by our DFT code.", "cubic_cell_side_angstrom": 10.92, "positions_angstrom": {"In": [[2.62, 4.41, 6.05], [2.36, 7.43, 1.46], [4.45, 4.2, 0.69], [4.69, 6.69, 3.49], [7.7, 4.57, 2.39], [10.28, 6.11, 1.06], [4.8, 1.21, 6.58], [7.64, 2.74, 5.74], [3.19, 9.64, 4.14], [6.04, 1.03, 10.26], [2.05, 10.56, 7.25], [8.7, 1.12, 2.41], [3.66, 9.38, 9.67], [7.07, 10.55, 5.25], [0.1, 9.84, 2.34], [9.94, 9.76, 7.24], [8.96, 3.37, 10.61], [4.28, 6.4, 9.03], [1.87, 7.42, 6.75], [0.1, 7.12, 3.95], [7.11, 5.88, 6.02], [10.45, 2.58, 8.04], [5.57, 10.03, 1.99], [0.35, 1.6, 5.05], [9.55, 6.01, 8.61], [8.39, 9.9, 10.71], [0.26, 0.39, 10.27], [6.89, 8.59, 8.25]], "O": [[8.86, 4.04, 8.57], [5.48, 8.04, 9.93], [6.51, 7.25, 4.58], [4.2, 2.2, 10.64], [1.27, 2.07, 9.45], [6.43, 6.5, 2.07], [4.19, 8.49, 2.43], [10.73, 5.01, 10.29], [3.38, 8.81, 7.65], [9.04, 3.05, 1.75], [3.41, 7.74, 5.05], [0.09, 0.72, 7.03], [2.77, 7.54, 10.31], [8.09, 7.29, 9.37], [5.0, 10.13, 5.58], [7.22, 4.36, 4.42], [6.87, 1.13, 6.84], [9.79, 2.96, 5.92], [0.28, 8.03, 0.78], [9.66, 8.66, 3.61], [6.47, 4.12, 6.92], [1.64, 10.02, 9.29], [3.7, 2.99, 7.17], [1.53, 0.06, 1.02], [1.73, 3.13, 4.56], [9.15, 6.16, 2.97], [0.72, 9.08, 6.3], [3.1, 4.48, 9.84], [0.51, 6.96, 8.43], [0.98, 5.88, 2.42], [3.88, 4.92, 4.39], [4.99, 2.08, 4.76], [3.02, 5.89, 7.5], [3.6, 5.76, 1.83], [6.95, 10.37, 9.29], [9.95, 9.6, 9.31], [7.89, 1.26, 4.27], [8.07, 9.25, 6.6], [9.11, 6.15, 6.52], [9.77, 10.81, 0.99], [3.93, 0.31, 2.84], [7.87, 8.31, 1.02], [8.32, 5.38, 0.45], [5.72, 5.32, 10.13], [7.04, 9.62, 3.36], [0.88, 4.1, 7.48], [0.96, 5.97, 5.4], [3.75, 0.64, 8.35], [2.98, 2.87, 2.05], [6.9, 2.83, 10.2], [2.37, 0.39, 5.27], [9.58, 1.59, 9.68], [4.45, 10.62, 0.23], [7.05, 0.34, 1.09], [10.58, 0.66, 3.42], [5.86, 3.61, 2.05], [1.55, 8.62, 3.17], [5.8, 7.06, 7.34]], "Sn": [[7.86, 7.8, 3.08], [3.16, 1.1, 1.16], [3.07, 2.61, 8.98], [6.87, 6.79, 0.05]], "Zn": [[6.76, 3.93, 8.71], [1.41, 5.23, 9.11], [3.24, 1.9, 4.03], [2.29, 4.51, 2.99], [5.35, 3.7, 3.91], [4.79, 8.31, 6.28], [10.44, 4.81, 6.07], [0.69, 8.32, 9.8]]}}, "density": {"method": "The volume that VASP's r²SCAN+rVV10 gave after the learned potential's quench.", "known_error": "It was 4% from the measured density (root mean square) in 45 oxide glasses and dense films.", "g_per_cm3": 6.56}, "thermal_conductivity": {"method": "Calculated by the harmonic theory of Allen and Feldman, in r²SCAN+rVV10 without spin, by our plane-wave PAW DFT code. That relaxed the cell's atoms again at its volume, to 0.003 eV/Å, and found its force constants by perturbation theory, at 500 eV and Γ. They were interpolated to 4×4×4 wavevectors, with the long-ranged forces of the Born charges. A mode's diffusivity sums its couplings to the others by the heat flux, and we gave that sum's delta function a Gaussian's standard deviation of 1 meV, which is four spacings of the lower half of the modes. The modes have Bose–Einstein statistics, and the structure is frozen at every temperature. Anharmonicity, the long free paths of sound waves, any electrons' heat and a film's interfaces are left out.", "known_error": "It usually reads low, and it failed its check on films. For about 55 bulk oxide glasses at room temperature, it gave a median 0.8 of the measured value, and 0.65 to 1.1 for eight in ten. About a quarter of those were measured as diffusivities, which we multiplied by our own heat capacities. For 19 oxide and nitride films the median was 0.8 too, but that range was 0.5 to 1.6, and it predicted the changes between one laboratory's films no better than assuming none. In–Zn and In–Ga–Zn oxides read 0.45 to 0.75, and no oxide of Hf or Zr could be checked. Other temperatures are nearly unchecked, and the cold values can be much lower still, as Si₃N₄'s was at 100 K.", "cautions": ["Some of these results are doubtful; see the notes after them."], "at_300_k_w_per_m_k": 0.747, "along_x_y_and_z_at_300_k_w_per_m_k": [0.714, 0.763, 0.763], "by_temperature_w_per_m_k": {"100 K": 0.43, "150 K": 0.559, "200 K": 0.647, "250 K": 0.706, "300 K": 0.747, "400 K": 0.795, "500 K": 0.821, "600 K": 0.836}, "notes_on_the_results": {"cautions": ["In this cell, the Bragg reflections are near or over our limit for a glass, so there may be some crystalline order."]}}, "dielectric_response": {"method": "Perturbation theory in r²SCAN+rVV10 by our DFT code, on a shifted 2×2×2 mesh, with the ions' part from the harmonic modes at Γ. One soft mode can dominate that part in a cell.", "known_error": "These weren't themselves checked against measurements. In 356 oxide cells both constants were a median 2% above those of a method in VASP, whose static constant erred by about 25% against measured oxides. That one was 1.6 to 1.8 times too high for five of nine films with much La or Zr, and only 0.4 to 0.6 of the four highest measured constants, those of Nb₂O₅, SrTa₂O₆, LaLuO₃ and a bismuth borate.", "electronic_dielectric_constant": 4.46, "static_dielectric_constant": 13.8, "mean_born_charges_e": {"In": 3.24, "O": -2.12, "Sn": 3.87, "Zn": 2.12}}, "notes_on_the_results": {"remarks": ["3 of the 6 melts showed Bragg peaks at first, and ended amorphous only when cooled again, faster."]}, "run_times": ["r²SCAN+rVV10 relaxation, perturbation theory with a field and Allen–Feldman sums in our DFT code (98 atoms): 620 s on 16 vCPUs (AMD EPYC)."]}